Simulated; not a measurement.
{"formula": "Sr4AlNbO8", "space_group": "P2_1/c", "property": "band gap", "method": {"name": "HSE06, without phonons or spin–orbit coupling, but for the values that name the coupling", "program": "dft"}, "notes": ["Coordinates of k are in the reciprocal axes of the conventional cell."], "structure": {"cell": {"a": 7.175, "b": 5.821, "c": 19.715, "beta": 97.55}, "sites": [["Sr", "4e", 0.0019, 0.2499, 0.3651], ["Sr", "4e", 0.2115, 0.2205, 0.5463], ["Sr", "4e", 0.3611, 0.7162, 0.7906], ["Sr", "4e", 0.4738, 0.7516, 0.0966], ["Al", "4e", 0.2321, 0.7163, 0.4428], ["Nb", "4e", 0.1609, 0.2406, 0.7111], ["O", "4e", 0.0026, 0.5108, 0.7442], ["O", "4e", 0.049, 0.7099, 0.8747], ["O", "4e", 0.1604, 0.699, 0.0219], ["O", "4e", 0.2526, 0.0844, 0.9431], ["O", "4e", 0.2885, 0.0333, 0.1617], ["O", "4e", 0.2964, 0.5097, 0.1786], ["O", "4e", 0.3212, 0.2239, 0.2948], ["O", "4e", 0.439, 0.6589, 0.9216]], "relaxed_in": "r²SCAN", "starting_structure": "a calculated one from the Materials Project"}, "values": {"band_gap_eV": 4.61, "gap_type": "direct", "valence_top_at": "Γ", "conduction_bottom_at": "Γ", "least_direct_gap_eV": 4.61, "band_gap_with_spin_orbit_eV": 4.61}, "ground_state": {"method": "r²SCAN", "program": "dft", "energy_above_hull_meV_per_atom": 5, "band_gap_eV": 3.57, "magnetic_order": "none"}, "notes_on_the_results": {"notes": ["The conduction bands are as low at the zone-boundary point k = (0.5, 0, 0), to within 0.01 eV.", "Spin–orbit coupling doesn't change the gap in r²SCAN on this structure, and so is taken not to change HSE06's."], "on_the_method": {"known_error": "In our tests on 35 oxides of early transition metals to which it gave over 4 eV, HSE06's gap was always wider than the measured one, mostly an edge of absorption, by 1.0 eV on average."}}, "run_times": {"this_property": ["HSE06 single point with band energies (56 atoms, 8 k-points, bands at 5 k-points): 69 s on 32 vCPUs (AMD EPYC).", "r²SCAN+SOC single point with band energies (56 atoms, 12 k-points, with a search for the band edges over many further k-points): 68 s on 16 vCPUs (AMD EPYC).", "Together these used 55 vCPU-minutes.", "Of these, the runs added for a study of the band edges with spin–orbit coupling (methods run: r²SCAN+SOC) used 18 vCPU-minutes.", "A calculation may also rest on runs that weren't added for it."]}}